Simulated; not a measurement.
{"formula": "Co3Ga4", "space_group": "R-3m", "property": "electric field gradients and quadrupole couplings", "method": {"name": "r²SCAN", "program": "dft", "known_error": "In our tests on 74 crystals, none a known magnet or with a U, 83 quadrupole couplings lay typically 10% from the measured ones, but small ones can be far off, and in four salts with nearly degenerate d orbitals Fe's Mössbauer splittings were mostly 1.6 to 3 times too large."}, "notes": ["The gradients are for atoms at rest. Vzz is the tensor's principal value of largest size. A coupling is the size of eQVzz/h, for the isotope's tabulated quadrupole moment Q (Stone, IAEA, INDC(NDS)-0833, 2021). A site's number counts its element's sites in the structure's order.", "The gradients are those of the magnetic state, whose order, uneven filling of the orbitals or slight distortion can give a site a gradient or an asymmetry that the structure's symmetry forbids. Where it makes a site's atoms differ, the largest is given. An NQR line leaves out the hyperfine field of that order, which would split it.", "The remaining notes are on the crystal's structure and ground state.", "r²SCAN puts the magnetic metals Cr, Fe and Co too low in energy beside many of their compounds, so one that has been made can seem unstable, most of all where that element is among its competing phases."], "caution": "Some of these results are doubtful; see the notes after them.", "structure": {"cell": {"a": 4.016, "c": 19.319}, "sites": [["Co", "3a", 0, 0, 0], ["Co", "6c", 0, 0, 0.2544], ["Ga", "6c", 0, 0, 0.1292], ["Ga", "6c", 0, 0, 0.3811]], "relaxed_in": "r²SCAN", "starting_structure": "a calculated one from the Alexandria database"}, "values": {"sites": {"Co1": {"Vzz_1e21_V_per_m2": -0.87, "asymmetry": 0.79, "isotope": "59Co", "quadrupole_coupling_size_MHz": 8.84, "highest_NQR_line_MHz": 1.77}, "Co2": {"Vzz_1e21_V_per_m2": 0.4, "asymmetry": 0.79, "isotope": "59Co", "quadrupole_coupling_size_MHz": 4.03, "highest_NQR_line_MHz": 0.806}, "Ga1": {"Vzz_1e21_V_per_m2": -6.01, "asymmetry": 0.04, "Vzz_axis": "along c (towards a neighbouring Co)", "isotope": "69Ga", "quadrupole_coupling_size_MHz": 24.9, "highest_NQR_line_MHz": 12.4}, "Ga2": {"Vzz_1e21_V_per_m2": 5.73, "asymmetry": 0.07, "Vzz_axis": "along c (towards a neighbouring Co)", "isotope": "69Ga", "quadrupole_coupling_size_MHz": 23.7, "highest_NQR_line_MHz": 11.8}}}, "ground_state": {"method": "r²SCAN", "program": "dft", "energy_above_hull_meV_per_atom": 34, "magnetic_order": "antiferromagnetic"}, "notes_on_the_results": {"notes": ["By Löwdin's projections, Ga1's p orbital along the axis of Vzz holds 0.83 electrons, and the two across it 0.70 each on average; Ga2's p orbital along the axis of Vzz holds 0.70 electrons, and the two across it 0.82 each on average. These counts move charge from anions to cations, so they compare only between sites with like neighbours, and to about 0.03 electron. In our tests an imbalance of under 0.2 electron followed the gradient poorly.", "At Co1 and Co2, a coarser mesh of k-points may change the gradient by up to a quarter, or by 0.04 × 10²¹ V/m² where it is small.", "The remaining notes are on the crystal's structure and ground state.", "DFT often gives a metal weak moments that the real one lacks, so this one's may not be real.", "In its magnetic order, a distortion shifts atoms by up to 0.01 Å, which is averaged out in the structure that is given."]}, "run_times": {"this_property": ["r²SCAN single point with electric field gradients, 2 runs (14 atoms, spin-polarised): 53 s (490 k-points) and 1.8 min (1,008 k-points) on 16 vCPUs (AMD EPYC).", "r²SCAN single point (14 atoms, 648 k-points, spin-polarised): 1.7 min on 16 vCPUs (AMD EPYC).", "Together these used 69 vCPU-minutes."]}}